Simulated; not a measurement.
{"material": "A monolayer of GeTe, of SnS's type", "series": ["A monolayer of GeTe: the biaxial strain changes", "A monolayer of GeTe: the strain along x (with y held) changes", "A monolayer of GeTe: the strain along y (with x held) changes", "Monolayers of SnS's type, with X and Te: the element X changes", "Monolayers of SnS's type, with Ge and X: the element X changes", "Monolayers of SnS's type, with X and Te above, Ge and Te below: the element X changes", "Monolayers of SnS's type, with Ge and Te above, X and Te below: the element X changes", "Monolayers of SnS's type, with Ge and X above, Ge and Te below: the element X changes"], "method": "Plane-wave PAW DFT in VASP, with static nuclei and a dipole correction, for a free-standing layer. It's relaxed in r²SCAN+rVV10 at 600 eV and 10×10 k-points, and everything is relaxed again in each of r²SCAN, PBEsol and LDA. In r²SCAN+rVV10, r²SCAN, PBEsol and LDA, in which some of its forms have small gaps, the energies of its path and forms are instead from single points on those structures, with 20×20 k-points. The search's forms have no such points. The polar form's lattice is relaxed. HSE06 gives single points on the r²SCAN+rVV10 structures, at 350 eV and 8×8 k-points. Levels are generalised Kohn–Sham ones, on the mesh and the lines of symmetry, or for HSE06 on its mesh and at the main method's edges and valleys. Spin–orbit coupling is left out unless it's named, and starts with spin were tried in r²SCAN+rVV10. The layer's type of structure is assumed, and it may never have been made in that form. The polar form is tested by shaking it and relaxing it again without symmetry, in one cell. A reversal is the same in every cell, on the polar form's lattice. Its path is a climbing-image elastic band without symmetry, by way of the lowest of several forms that lie midway between the polarities. Any other of those that lies under that band's top gets a band too, and the lowest top, to within 1%, is the barrier. It's tested for a lower way beside it, by its curvatures or, if it's a midway form, by a shake. HSE06's barrier is only the highest of its energies at the summits and wells of r²SCAN+rVV10's path, and not its own saddle's. Real layers switch by nuclei and moving walls, so the barrier gives no coercive field or Curie temperature. The FFT grids are set by hand, so that compared runs share them, and VASP warns wherever one is under its accurate size.", "definitions": "The layer has two puckered planes, in a rectangular cell of 4 atoms. Its polar shift is the metals' along x (armchair), against the chalcogens that they face across the layer. The polarisation is the dipole per area, from Berry phases on the straight way from no shift, and the effective charge is a metal's share of that dipole over the shift. The barrier is the top of the path over the polar form, with that form's lattice held. A free lattice could instead turn its polar axis by way of the form with the shift along the diagonal, which lies far lower.", "known_errors": ["Against measurements, r²SCAN+rVV10's mean absolute error, as a share of their mean, is 0.4% for lattice constants (16 values; 8% in changes between like cases, with 15 of 16 the right way; mark met); 21% for polar displacements in the types of NbOI₂ and CuInP₂S₆ (8 values, mostly too low; 33% in changes between like cases, with 5 of 5 the right way; mark missed); 5% for the metals' pairing in NbOI₂'s type (3 values, mostly too high; 16% in changes between like cases, with 3 of 3 the right way; mark met); and it's right on whether one cell is polar, antipolar or centred for 17 of 17 compounds (mark met). The marks are our own, and were set beforehand. Nearly all those measurements are of bulk crystals, and some at room temperature. They don't include the lattices of SnS, SnSe, GeS or GeSe, on which the methods differ far more.", "Polarisations and barriers weren't checked against measurements. In an early sample of these monolayers, r²SCAN+rVV10's barriers differ from the RPA's by 4.6% (4 cases, mostly above, and 8% at worst). A barrier depends steeply on the lattice. Repeats with other shakes and four times the search found no lower form, and moved the relaxed barriers by up to 0.2 meV a cell in SnS, GeSe and In₂Se₃, and 2.5 meV (0.9%) in CuInP₂S₆.", "In an early sample, Quantum ESPRESSO differs from VASP by 0.1% (2 cases, mostly below, and 0.8% at worst) in the polarisation, and 3.0% (2 cases, and 47% at worst) in the barrier. Each such percentage is the sum of the differences' sizes over the sum of the values'. A later case can differ by more than the sample's worst.", "Band edges and gaps weren't checked against measurements. These methods' gaps, HSE06's included, are usually under a free layer's quasiparticle gap."], "doubts": ["Some of these results are doubtful; see the notes after them."], "verdict": {"r²SCAN+rVV10": "The polar form is a local minimum.", "r²SCAN": "The polar form is a local minimum.", "PBEsol": "The polar form is a local minimum.", "methods_agree_on_whether_it_has_a_stable_polar_form": "yes", "lower_forms": "Another form, listed below or met on the path of reversal, lies under it by at least 8 meV a cell in r²SCAN."}, "form_relaxed_from_a_polar_start": {"r²SCAN+rVV10": {"lattice_A": [4.426, 4.176], "thickness_A": 2.94, "polar_shift_A": 0.343}, "r²SCAN": {"lattice_A": [4.517, 4.179], "thickness_A": 2.91, "polar_shift_A": 0.393}, "PBEsol": {"lattice_A": [4.236, 4.174], "thickness_A": 3.04, "polar_shift_A": 0.183}, "r²SCAN+rVV10_bonds_A": ["Ge: 1 Te at 2.71, 2 Te at 2.81, 2 Te at 3.31"], "polarisation_pC_per_m": {"r²SCAN+rVV10": 387.0, "r²SCAN": 407.0, "PBEsol": 255.0, "HSE06": 376.0}, "effective_charge_e": {"r²SCAN+rVV10": 6.5, "r²SCAN": 6.1, "PBEsol": 7.7, "HSE06": 6.3}, "gap_eV": {"r²SCAN+rVV10": 0.93, "r²SCAN": 1.036, "PBEsol": 0.634, "PBEsol with spin–orbit coupling": 0.582, "HSE06": 1.182}, "valence_and_conduction_edges_against_the_vacuum_above_eV": {"r²SCAN+rVV10": [-4.266, -3.336], "r²SCAN": [-4.341, -3.304], "PBEsol": [-4.101, -3.467], "PBEsol with spin–orbit coupling": [-4.066, -3.484], "HSE06": [-4.36, -3.178]}, "their_places": {"r²SCAN+rVV10": ["0.78 of the way from Γ to X", "0.80 of the way from Γ to Y"], "PBEsol with spin–orbit coupling": ["0.74 of the way from Γ to X", "0.84 of the way from Γ to Y"], "HSE06": ["0.75 of the way from Γ to X", "0.80 of the way from Γ to Y"]}}, "other_forms'_energies_on_that_lattice_meV_per_cell": {"with no polar shift": {"r²SCAN+rVV10": 115.08, "r²SCAN": 177.09, "PBEsol": 10.27, "HSE06": 121.49}, "with the shift turned along y": {"r²SCAN+rVV10": 85.34, "r²SCAN": 140.43}, "with the cell's two metals shifted opposite ways": {"r²SCAN+rVV10": 113.54, "r²SCAN": 147.46, "PBEsol": "relaxes to no shift"}, "relaxed from a start with the two planes slid opposite ways, and the metals close together between the chalcogens": {"r²SCAN+rVV10": 2.24, "r²SCAN": -8.37, "PBEsol": 140.41}}, "other_forms'_energies_on_their_own_lattices_meV_per_cell": {"with no polar shift": {"r²SCAN+rVV10": 57.91, "r²SCAN": 78.8, "PBEsol": 6.16}, "with the shift along the diagonal": {"r²SCAN+rVV10": 23.03, "r²SCAN": 33.49, "PBEsol": 2.08}}, "reversal_with_the_lattice_held": {"methods_agree_that_the_top_is_above_the_polar_form": "yes", "route": {"r²SCAN+rVV10": "By the form with the shift turned along y, which is its top to within 0.5 meV.", "r²SCAN": "By the form with the shift turned along y, which is its top to within 0.5 meV.", "PBEsol": "By the form with the shift turned along y, which is its top to within 0.5 meV."}, "r²SCAN+rVV10_path": {"note": "The second half is the first one's image.", "distance_over_all_atoms_A": [0.0, 0.08, 0.17, 0.25, 0.34, 0.45], "energy_meV_per_cell": [0.0, 9.6, 36.2, 62.3, 79.9, 85.3], "polar_shift_A": [0.34, 0.3, 0.24, 0.17, 0.09, 0.0], "bonds_at_the_top_A": ["Ge: 1 Te at 2.69, 2 Te at 2.89, 2 Te at 3.23"], "largest_force_left_at_the_top_eV_per_A": 0.001}}, "other_forms_in_larger_cells": {"search": "The learned potential PET-MAD relaxed 96 shaken starts in cells of 1×1, 2×1, 1×2, 3×1 and 2×2, on the polar form's lattice. r²SCAN+rVV10 then roughly relaxed its lowest other forms, which can lead back to one that is listed above.", "r²SCAN+rVV10": [{"cell": "2×2", "energy_over_the_polar_form_meV_per_cell": 0.0, "space_group_within_0.1_A": "Pmn2_1", "size_of_its_step_V": 0.0, "thickness_A": 2.94}]}, "r²SCAN+rVV10_structure_relaxed_from_a_polar_start": {"cell_A": [[4.4257, 0.0, 0.0], [0.0, 4.1765, 0.0], [0.0, 0.0, 17.0]], "fractional_positions": {"Ge": "0.0842 0.0000 0.5715; 0.5842 0.5000 0.4285", "Te": "0.5067 0.5000 0.5866; 0.0067 0.0000 0.4134"}}, "notes_on_the_results": {"doubts": ["In r²SCAN+rVV10, r²SCAN, PBEsol and LDA the form with slid planes has little or no gap, so its energy depends more on the k-mesh."]}, "run_times": ["r²SCAN+rVV10 relaxation in VASP, 9 runs (4 atoms): 338 to 939 s each on 16 vCPUs (AMD EPYC, Intel Xeon).", "r²SCAN+rVV10 single point and bands in VASP (4 atoms): 146 s on 32 vCPUs (AMD EPYC).", "r²SCAN+rVV10 relaxation in VASP (4 atoms): 522 s on 8 vCPUs (AMD EPYC).", "r²SCAN+rVV10 elastic band in VASP (4 atoms): 768 s on 32 vCPUs (AMD EPYC).", "r²SCAN+rVV10 Berry phases in VASP (4 atoms): 472 s on 32 vCPUs (AMD EPYC).", "r²SCAN+rVV10 single points in VASP, 12 runs (4 to 16 atoms): 130 to 361 s each on 32 vCPUs (AMD EPYC, Intel Xeon).", "r²SCAN+rVV10 single points in VASP (4 atoms): 133 s on 16 vCPUs (Intel Xeon).", "r²SCAN relaxation in VASP, 8 runs (4 atoms): 206 to 1,325 s each on 16 vCPUs (AMD EPYC, Intel Xeon).", "r²SCAN single point and bands in VASP (4 atoms): 189 s on 32 vCPUs (AMD EPYC).", "r²SCAN relaxation in VASP (4 atoms): 453 s on 8 vCPUs (AMD EPYC).", "r²SCAN elastic band in VASP (4 atoms): 870 s on 32 vCPUs (AMD EPYC).", "r²SCAN Berry phases in VASP (4 atoms): 390 s on 32 vCPUs (AMD EPYC).", "r²SCAN single points in VASP, 11 runs (4 atoms): 97 to 395 s each on 32 vCPUs (AMD EPYC, Intel Xeon).", "r²SCAN single points in VASP (4 atoms): 102 s on 16 vCPUs (AMD EPYC).", "PBEsol relaxation in VASP, 7 runs (4 atoms): 160 to 468 s each on 8 vCPUs (AMD EPYC, Intel Xeon).", "PBEsol single point and bands in VASP (4 atoms): 66 s on 16 vCPUs (AMD EPYC).", "PBEsol single point and bands with spin–orbit coupling in VASP (4 atoms): 424 s on 32 vCPUs (AMD EPYC).", "PBEsol relaxation in VASP, 2 runs (4 atoms): 290 to 304 s each on 16 vCPUs (AMD EPYC).", "PBEsol elastic band in VASP (4 atoms): 514 s on 32 vCPUs (Intel Xeon).", "PBEsol Berry phases in VASP (4 atoms): 247 s on 16 vCPUs (AMD EPYC).", "PBEsol single points in VASP, 7 runs (4 atoms): 56 to 121 s each on 16 vCPUs (AMD EPYC, Intel Xeon).", "PBEsol single points in VASP, 5 runs (4 atoms): 75 to 131 s each on 32 vCPUs (AMD EPYC, Intel Xeon).", "LDA relaxation in VASP, 7 runs (4 atoms): 96 to 539 s each on 8 vCPUs (AMD EPYC, Intel Xeon).", "LDA single point and bands in VASP (4 atoms): 123 s on 16 vCPUs (AMD EPYC).", "LDA relaxation in VASP, 2 runs (4 atoms): 243 to 338 s each on 16 vCPUs (AMD EPYC, Intel Xeon).", "LDA elastic band in VASP (4 atoms): 531 s on 32 vCPUs (Intel Xeon).", "LDA Berry phases in VASP (4 atoms): 186 s on 16 vCPUs (Intel Xeon).", "LDA single points in VASP, 7 runs (4 atoms): 71 to 228 s each on 16 vCPUs (AMD EPYC, Intel Xeon).", "LDA single points in VASP, 5 runs (4 atoms): 63 to 85 s each on 32 vCPUs (AMD EPYC, Intel Xeon).", "HSE06 single point in VASP, 3 runs (4 atoms): 648 to 1,445 s each on 32 vCPUs (AMD EPYC).", "r²SCAN+rVV10 single points with spin in VASP, 2 runs (4 atoms): 554 to 556 s each on 16 vCPUs (AMD EPYC).", "HSE06 Berry phases in VASP (4 atoms): 1,072 s on 16 vCPUs (AMD EPYC).", "a search for other forms with the learned potential PET-MAD (16 atoms): 72 s on 16 vCPUs (AMD EPYC).", "r²SCAN+rVV10 relaxation in VASP, 3 runs (16 atoms): 998 to 1,914 s each on 32 vCPUs (AMD EPYC, Intel Xeon)."]}